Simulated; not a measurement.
{"formula": "CH3NH3AsO2·H2O", "space_group": "P2_1", "property": "electronic permittivity and Born charges", "method": {"name": "HSE06 perturbation theory, with the ions held, on the structure from r²SCAN+rVV10", "program": "dft", "known_error": "In our tests of HSE06 on 19 crystals without moments, the electronic permittivity was typically 2% from the measured one, and at worst 35% too low, but no tested crystal was molecular or hydrogen-bonded."}, "notes": ["The indices and the reflectance, at normal incidence, hold well below the gap and above the vibrations, and the polarisability is by Clausius and Mossotti's relation. A single permittivity is a mean over directions, and the single index and the reflectance follow from the mean electronic permittivity. The principal indices are listed lowest first, and the birefringence is their spread.", "Tensors have x along a and y in the plane of a and b, and a Born tensor is that of the atom at its site's listed position, with a row for each direction of the field. An element's sites are numbered in the structure's order.", "The structure's stability wasn't tested in HSE06.", "The remaining notes are on the crystal's structure and ground state.", "The gap in r²SCAN+rVV10 is typically 20 to 30% too narrow, by our tests."], "structure": {"cell": {"a": 5.411, "b": 4.652, "c": 10.226, "beta": 94.47}, "sites": [["C", "2a", 0.0411, 0, 0.1603], ["H", "2a", 0.1102, 1.0002, 0.3623], ["H", "2a", 0.1212, 0.4986, 0.9097], ["H", "2a", 0.149, 0.1939, 0.1462], ["H", "2a", 0.1491, 0.6806, 0.6899], ["H", "2a", 0.1453, 0.3096, 0.6904], ["H", "2a", 0.1549, 0.8116, 0.145], ["H", "2a", 0.4206, 0.0025, 0.85], ["H", "2a", 0.4989, 0.8283, 0.9804], ["As", "2a", 0.4371, 0.4883, 0.395], ["O", "2a", 0.3004, 0.9944, 0.6877], ["O", "2a", 0.4349, 0.1094, 0.4431], ["O", "2a", 0.4859, 0.5156, 0.0635], ["N", "2a", 0.0415, 0.4964, 0.7048]], "relaxed_in": "r²SCAN+rVV10", "starting_structure": "a measured one from the Crystallography Open Database"}, "values": {"electronic_permittivity": 2.52, "refractive_index": 1.59, "principal_refractive_indices": [1.536, 1.581, 1.64], "birefringence": 0.103, "reflectance_below_the_gap": 0.051, "electronic_polarisability_Å3_per_formula_unit": 10.3, "electronic_permittivity_tensor": [[2.38, 0, -0.05], [0, 2.69, 0], [-0.05, 0, 2.47]], "born_charges_e": [{"site": "C", "mean": 0.24, "tensor": [[0.12, 0.02, -0.22], [0.01, 0.09, -0.02], [-0.16, 0, 0.5]]}, {"site": "H1", "mean": 0.43, "tensor": [[0.67, 0.06, 0.29], [0.08, 0.35, 0.07], [0.35, 0.07, 0.28]]}, {"site": "H2", "mean": 0.08, "tensor": [[0.03, 0.01, 0.03], [0, 0.12, 0], [-0.02, 0, 0.09]]}, {"site": "H3", "mean": 0.07, "tensor": [[0.1, -0.05, 0.01], [-0.03, 0.02, -0.02], [0, 0, 0.09]]}, {"site": "H4", "mean": 0.61, "tensor": [[0.67, 0.7, -0.07], [0.5, 1.0, -0.09], [-0.14, -0.26, 0.16]]}, {"site": "H5", "mean": 0.61, "tensor": [[0.65, -0.67, -0.06], [-0.52, 1.03, 0.07], [-0.13, 0.25, 0.15]]}, {"site": "H6", "mean": 0.08, "tensor": [[0.11, 0.02, 0.01], [0.01, 0.04, 0.03], [0, 0, 0.1]]}, {"site": "H7", "mean": 0.63, "tensor": [[0.32, -0.03, 0.13], [-0.02, 0.2, 0], [0.29, -0.03, 1.37]]}, {"site": "H8", "mean": 0.64, "tensor": [[0.35, 0.05, -0.07], [-0.02, 0.94, -0.46], [-0.04, -0.55, 0.63]]}, {"site": "As", "mean": 2.35, "tensor": [[1.75, 0.19, -0.41], [0.37, 3.0, 0.3], [-0.5, -0.32, 2.3]]}, {"site": "O1", "mean": -1.74, "tensor": [[-2.12, -0.1, 0.35], [0.11, -1.48, -0.04], [0.89, -0.01, -1.61]]}, {"site": "O2", "mean": -1.89, "tensor": [[-0.92, -0.24, -0.09], [0.43, -2.98, 1.38], [-0.54, 0.7, -1.77]]}, {"site": "O3", "mean": -1.3, "tensor": [[-0.87, -0.06, 0.02], [-0.06, -1.3, -0.05], [-0.11, -0.08, -1.74]]}, {"site": "N", "mean": -0.81, "tensor": [[-0.87, -0.02, 0.08], [0.03, -1.02, 0.03], [0.12, 0.02, -0.54]]}]}, "ground_state": {"method": "r²SCAN+rVV10", "program": "dft", "energy_above_hull_meV_per_atom": 66, "magnetic_order": "none"}, "run_times": {"this_property": ["HSE06 single point (28 atoms, 12 k-points): 12 s on 16 vCPUs (AMD EPYC).", "HSE06 DFPT permittivity and Born charges with their ground state (28 atoms, 12 k-points, further k-points of its own for the field's response): 50 s on 16 vCPUs (AMD EPYC).", "Together these used 17 vCPU-minutes."]}}